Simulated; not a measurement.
{"formula": "Ba3Po2Se", "space_group": "P-3m1", "property": "electric field gradients and quadrupole couplings", "method": {"name": "r²SCAN+rVV10", "program": "dft", "known_error": "In our tests on 74 crystals, 83 quadrupole couplings of various elements lay typically 10% from the measured ones, and within 25% four times in five, though small ones can be far off."}, "notes": ["The gradients are for atoms at rest. Vzz is the tensor's principal value of largest size. A coupling is the size of eQVzz/h, for the isotope's tabulated quadrupole moment Q (Stone, IAEA, INDC(NDS)-0833, 2021). A site's number counts its element's sites in the structure's order.", "Spin–orbit coupling is left out, which can move the gradients at and beside Po. In our tests it moved some heavy elements' by next to nothing, and Bi's in Bi₂Se₃ by over half.", "We haven't compared a gradient at Po with measurement, so the known error doesn't cover it.", "The remaining notes are on the crystal's structure and ground state.", "Nearly all the compounds of Po from which the hull is built are copies of like elements' compounds, so a missing competing phase is likelier than usual.", "Without spin–orbit coupling, the gap in r²SCAN+rVV10 of a compound of Pb, Bi or Po can be far wider than the real one, as it is in PbTe and Bi₂Te₃.", "With spin–orbit coupling a gap in r²SCAN+rVV10 is usually too narrow, so it needn't be nearer the real one than the gap without."], "values": {"sites": {"Ba1": {"Vzz_1e21_V_per_m2": -1.39, "asymmetry": 0.0, "Vzz_axis": "along c", "isotope": "137Ba", "quadrupole_coupling_size_MHz": 7.92, "highest_NQR_line_MHz": 3.96}, "Ba2": {"Vzz_1e21_V_per_m2": 1.26, "asymmetry": 0.0, "Vzz_axis": "along c", "isotope": "137Ba", "quadrupole_coupling_size_MHz": 7.17, "highest_NQR_line_MHz": 3.59}, "Po": {"Vzz_1e21_V_per_m2": 4.95, "asymmetry": 0.0}, "Se": {"Vzz_1e21_V_per_m2": -2.27, "asymmetry": 0.0}}}, "structure": {"cell": {"a": 4.916, "c": 12.101}, "sites": [["Ba", "1a", 0, 0, 0], ["Ba", "2d", "1/3", "2/3", 0.3506], ["Po", "2d", "1/3", "2/3", 0.8249], ["Se", "1b", 0, 0, 0.5]], "relaxed_in": "r²SCAN+rVV10", "starting_structure": "a guess, made by putting other elements into another crystal's structure, with its cell estimated from like compounds, by learned potentials and a fit to DFT's volumes"}, "ground_state": {"method": "r²SCAN+rVV10", "program": "dft", "energy_above_hull_meV_per_atom": 19, "magnetic_order": "none"}, "run_times": {"this_property": ["r²SCAN+rVV10 single point with electric field gradients (6 atoms, 144 k-points): 19 s on 4 vCPUs (Intel Xeon)."]}}